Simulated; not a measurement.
{"formula": "Mn3Ir", "space_group": "P6_3/mmc", "property": "magnetic ordering temperature, exchange couplings and magnons", "method": {"name": "r²SCAN linear response, with a classical Monte Carlo", "program": "The DFT code and UppASD 6.0.2"}, "notes": ["The spins are turned slightly, with all the electrons free to relax, and the energy is mapped on E = −Σ J e·e over pairs of unit vectors, so a positive J favours parallel spins.", "The model leaves out anisotropy, which can hold a collinear order against a small gain.", "The Curie–Weiss temperature is much rougher than an ordering temperature, and can have the wrong sign where couplings compete.", "A coupling's neighbours are the number of such pairs that an atom of its first site has, on average.", "The values leave out spin–orbit coupling.", "The remaining notes are on the crystal's structure and ground state.", "r²SCAN can give a metal moments that are too large, or that the real one lacks, and can choose the wrong order.", "r²SCAN's large moments on Mn made several metals' volumes over 5% too large in our tests."], "caution": "Some of these results are doubtful; see the notes after them.", "structure": {"cell": {"a": 5.433, "c": 4.42}, "sites": [["Mn", "6h", 0.8305, 0.661, 0.25], ["Ir", "2c", "1/3", "2/3", 0.25]], "relaxed_in": "r²SCAN", "starting_structure": "a calculated one from the Materials Project"}, "values": {"curie_temperature_K": null, "mean_field_temperature_K": null, "curie_weiss_temperature_K": -2230, "model_keeps_the_order": false, "magnon_bandwidth_meV": null, "mean_spins_with_what_they_induce_μB": {"Mn": 3.91}, "chief_couplings": [{"pair": "Mn–Mn", "distance_Å": 2.67, "neighbours": 2, "spins": "67% opposed", "J_meV": -33.0}, {"pair": "Mn–Mn", "distance_Å": 2.73, "neighbours": 4, "spins": "67% opposed", "J_meV": -28.6}, {"pair": "Mn–Mn", "distance_Å": 2.76, "neighbours": 0.667, "spins": "parallel", "J_meV": -43.5}, {"pair": "Mn–Mn", "distance_Å": 2.76, "neighbours": 1.33, "spins": "opposed", "J_meV": -15.5}, {"pair": "Mn–Mn", "distance_Å": 3.82, "neighbours": 1.33, "spins": "parallel", "J_meV": 16.8}, {"pair": "Mn–Mn", "distance_Å": 3.82, "neighbours": 1.33, "spins": "parallel", "J_meV": -12.7}, {"pair": "Mn–Mn", "distance_Å": 3.82, "neighbours": 1.33, "spins": "parallel", "J_meV": 2.5}, {"pair": "Mn–Mn", "distance_Å": 3.88, "neighbours": 2, "spins": "parallel", "J_meV": 19.0}, {"pair": "Mn–Mn", "distance_Å": 4.68, "neighbours": 2.67, "spins": "opposed", "J_meV": -24.0}, {"pair": "Mn–Mn", "distance_Å": 4.68, "neighbours": 5.33, "spins": "half opposed", "J_meV": -14.9}, {"pair": "Mn–Mn", "distance_Å": 4.71, "neighbours": 4, "spins": "67% opposed", "J_meV": {"from": -26.0, "to": -14.0}}, {"pair": "Mn–Mn", "distance_Å": 5.16, "neighbours": 1.33, "spins": "parallel", "J_meV": -38.8}, {"pair": "Mn–Mn", "distance_Å": 5.16, "neighbours": 2.67, "spins": "opposed", "J_meV": -15.2}, {"pair": "Mn–Mn", "distance_Å": 5.43, "neighbours": 1.33, "spins": "parallel", "J_meV": -25.0}, {"pair": "Mn–Mn", "distance_Å": 5.43, "neighbours": 2, "spins": "parallel", "J_meV": -8.5}, {"pair": "Mn–Mn", "distance_Å": 5.43, "neighbours": 2.67, "spins": "parallel", "J_meV": 0.6}]}, "ground_state": {"method": "r²SCAN", "program": "dft", "energy_above_hull_meV_per_atom": 28, "magnetic_order": "ferrimagnetic"}, "notes_on_the_results": {"notes": ["In this calculation it is a metal. The moment on Ir (0.22 μB) counts as induced, and not as a spin. Induced moments are by Hirshfeld's partitioning.", "All of one atom's couplings add up to: Mn +122 meV. In such a sum each counts as positive where it favours this order. The model fades them out between 12 and 24 Å, and each sum is of the faded ones, though the chief couplings are given whole. Pairs that the crystal's symmetry relates have different couplings in this order, which no Heisenberg model on a rigid lattice would give. One cause may be that the order strains the cell, so that the pairs' lengths differ from those listed by up to 0.10 Å. The couplings are therefore averaged, and then add up to: Mn +166 meV. In the model, parallel spins lie 372 meV per spin above this order, with the structure held.", "Cooled in UppASD, the model ends in a spiral or canted state, 46 meV per spin below this order. That gain is 35.9% of the cooled state's energy. In that state the Mn–Mn pairs at 2.73 Å that are parallel in this order have a mean cosine of −0.50, and the Mn–Mn pairs at 4.68 Å that are parallel in this order have a mean cosine of −0.50. That is for the averaged couplings. With those that were calculated, a small turn lowers this order's energy markedly, so a canted state or another order may lie lower.", "In a classical Monte Carlo (UppASD) the cooled state orders at 724 K, against 1000 K in mean field. Since that state isn't the collinear order that was calculated, neither of its temperatures is given as a value. Couplings from small turns may not hold so far from the calculated order, so they suggest only that turning some spins would lower it. In a ferrimagnet the Curie–Weiss temperature describes only the susceptibility far above the transition, and says little about the transition itself.", "The response is on a k-mesh of 891 points, with a smearing of 0.1 eV.", "A metal's distant couplings converge slowly. In our test on 142 metals of up to 16 atoms, by the force theorem, a k-mesh 1.5 times as fine, with the couplings faded out by 36 Å, changed the mean-field temperature by a median 1%. It changed those stiffnesses and magnon speeds that we would give as values by a median 3%, and one in ten by over 14%, and it reversed the order's stability against small turns in 9 of the metals.", "The remaining notes are on the crystal's structure and ground state.", "The crystal lies 28 meV per atom above another structure of this formula, one built by analogy with a form of Re₃Ir, in space group Pm-3m.", "A non-collinear magnetic order, of which none was calculated, is likely to be lower.", "In its magnetic order, a distortion strains the crystal by up to 1.0% and shifts atoms by up to 0.06 Å, which is averaged out in the structure that is given."]}, "run_times": {"this_property": ["r²SCAN single point (8 atoms, 120 k-points, spin-polarised, light settings): 12 s on 4 vCPUs (AMD EPYC).", "r²SCAN single point with exchange couplings (8 atoms, 891 k-points, spin-polarised): 16 min on 8 vCPUs (Intel Xeon).", "UppASD, classical Heisenberg Monte Carlo temperature scan with the model's ground state (6 spins and 9,228 couplings per cell, supercells of some thousands of spins): 14 min on 4 vCPUs (AMD EPYC).", "Together these used 3.0 vCPU-hours."]}}